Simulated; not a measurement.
{"formula": "Ag6InGa", "space_group": "P4/mmm", "property": "relaxed structure and formation energy", "method": {"name": "r²SCAN", "program": "dft", "known_error": "On alloys and other crystals with few anions or none in our tests, it missed measured formation enthalpies by 0.05 eV per atom and volumes by 1.5% on average. Its competing phases and elements may have used any of our builds. Put on one zero, their energies agreed within 0.13 meV per atom in nine of ten, but about one magnetic run in fifty ended in another state."}, "notes": ["A learned potential took the relaxation's first steps, and DFT finished it. No distortion of lower symmetry was looked for, except any that an order of spins or orbitals brings, so the crystal may be unstable against one.", "The hull is built from a list of measured and predicted phases of these elements, in the same method. Most of those were relaxed by a learned potential and then loosely by DFT, which in a few left the potential's cell as it was.", "In our tests the cohesive energies of 22 transition metals missed by 0.4 eV per atom on average, and a compound carries its elements' errors in proportion.", "The states at the Fermi level are averaged over about 0.1 eV.", "A label such as Ag1 counts that element's sites, in the structure's order.", "The formation energy is relative to fcc Ag, tetragonal In and α-Ga.", "Our list of phases has no other structure of this formula, so none was compared."], "structure": {"cell": {"a": 4.211, "c": 7.962}, "sites": [["Ag", "1a", 0, 0, 0], ["Ag", "1b", 0, 0, 0.5], ["Ag", "4i", 0, 0.5, 0.2587], ["In", "1c", 0.5, 0.5, 0], ["Ga", "1d", 0.5, 0.5, 0.5]], "relaxed_in": "r²SCAN", "before_relaxation": {"source": "a calculated one from the Alexandria database", "space_group": "P4/mmm", "cell": {"a": 4.222, "c": 8.152}, "sites": [["Ag", "1a", 0, 0, 0], ["Ag", "1b", 0, 0, 0.5], ["Ag", "4i", 0, 0.5, 0.2582], ["In", "1c", 0.5, 0.5, 0], ["Ga", "1d", 0.5, 0.5, 0.5]]}}, "values": {"formation_energy_eV_per_atom": -0.005, "energy_above_hull_meV_per_atom": 29, "cohesive_energy_eV_per_atom": 2.81, "band_gap_eV": 0.0, "states_at_fermi_level_per_eV_per_atom": 0.28, "unenhanced_sommerfeld_coefficient_mJ_per_K2_per_mol_of_atoms": 0.66, "density_g_per_cm3": 9.78, "volume_Å3_per_atom": 17.65, "magnetic_order": "none", "dimensions_of_bonding": 3, "is_polar": false, "nearest_neighbours_Å": {"Ag–Ag": 2.85, "Ag–Ga": 2.85, "Ag–In": 2.95}, "neighbours": {"Ag1": "8 Ag at 2.95 Å and 4 In at 2.98 Å [cuboctahedron]", "Ag2": "8 Ag at 2.85 Å and 4 Ga at 2.98 Å [cuboctahedron]", "Ag3": "8 Ag (2 at 2.85, 2 at 2.95 and 4 at 2.98 Å), 2 Ga at 2.85 Å and 2 In at 2.95 Å [cuboctahedron]", "In": "12 Ag (8 at 2.95 and 4 at 2.98 Å) [cuboctahedron]", "Ga": "12 Ag (8 at 2.85 and 4 at 2.98 Å) [cuboctahedron]"}, "shortest_distances_of_other_pairs_Å": {"In–Ga": 3.98}, "lowest_mixture_of_other_formulas": [{"formula": "Ag3Ga", "space_group": "R3", "share_of_atoms": 0.5, "formation_energy_eV_per_atom": -0.014, "structure_is_by_analogy": true}, {"formula": "Ag3In", "space_group": "Pmmn", "share_of_atoms": 0.5, "formation_energy_eV_per_atom": -0.054, "structure_is_by_analogy": true}], "energy_above_that_mixture_meV_per_atom": 29}, "notes_on_the_results": {"notes": ["No lower state came from starting with parallel spins."]}, "run_times": {"relaxation_and_ground_state": ["The learned potential PET-MAD, first guess at the structure, which DFT may not use (8 atoms): 13 s on 4 vCPUs (Intel Xeon).", "r²SCAN single point, 5 runs (8 atoms): from 8 s (216 k-points, light settings) to 17 s (576 k-points) on 4 vCPUs (AMD EPYC), summing to 61 s.", "r²SCAN relaxation (8 atoms, 294 k-points, 5 steps): 21 s on 4 vCPUs (AMD EPYC).", "r²SCAN relaxation (8 atoms, 576 k-points, 7 steps): 13 s on 16 vCPUs (AMD EPYC).", "r²SCAN single point with band energies (8 atoms, 300 k-points, bands at 160 k-points): 18 s on 4 vCPUs (AMD EPYC).", "Together these used 11 vCPU-minutes."]}}